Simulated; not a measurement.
{"formula": "Mn3OCl5", "space_group": "P-1", "property": "Bader charges", "method": {"name": "r²SCAN+U+rVV10 (U = 1.7 eV on Mn), with Bader's analysis of the density", "program": "our DFT code", "known_error": "In our tests on over 100 crystals, our DFT code's and VASP's mean charges of an element differed by 0.01 e in the median, and by about 0.3 e at most, in perchlorates, where our DFT code's match a calculation with all the electrons."}, "notes": ["Sites are numbered by element in the order of the structure's list, and are given only where an element's atoms differ by 0.05 e or more.", "A Bader charge is not an oxidation state: in a salt it's usually smaller, and in an alloy it also counts how the atoms share the space.", "Our own script averages the atoms' charges, and gives any maximum of the density on a bond between two like atoms of a non-metal or metalloid to those atoms.", "The remaining notes are on the crystal's structure and ground state.", "In our tests on five chlorides and bromides, the gap in r²SCAN with a U was up to 1.5 eV too narrow.", "r²SCAN+U+rVV10 can choose the wrong magnetic order, or give one to a crystal that really has none."], "caution": "The crystal's structure or ground state is in some doubt; see the notes after the results.", "values": {"mean_charges_e": {"Mn": 1.54, "O": -1.16, "Cl": -0.69}, "charges_of_unlike_sites_e": {"Mn1": 1.71, "Mn2": 1.71, "Mn3": 1.46, "Mn4": 1.43, "Cl1": -0.66, "Cl2": -0.66, "Cl3": -0.72, "Cl4": -0.69, "Cl5": -0.72}, "mean_basin_volumes_Å3": {"Mn": 10.6, "O": 16.1, "Cl": 27.5}}, "structure": {"cell": {"a": 7.192, "b": 6.784, "c": 8.084, "alpha": 102.67, "beta": 103.9, "gamma": 89.25}, "sites": [["Mn", "1a", 0, 0, 0], ["Mn", "1c", 0, 0.5, 0], ["Mn", "2i", 0.3193, 0.3242, 0.2792], ["Mn", "2i", 0.3423, 0.8281, 0.3394], ["O", "2i", 0.134, 0.2554, 0.027], ["Cl", "2i", 0.0688, 0.5878, 0.3165], ["Cl", "2i", 0.0755, 0.0756, 0.3162], ["Cl", "2i", 0.4172, 0.9173, 0.6693], ["Cl", "2i", 0.277, 0.7446, 0.0105], ["Cl", "2i", 0.4121, 0.4222, 0.6513]], "relaxed_in": "r²SCAN+U+rVV10 (U = 1.7 eV on Mn)", "starting_structure": "a calculated one from the Alexandria database"}, "ground_state": {"method": "r²SCAN+U+rVV10", "program": "our DFT code", "energy_above_hull_meV_per_atom": 116, "magnetic_order": "antiferromagnetic", "kind_of_order_is_decided_in_this_method": false}, "notes_on_the_results": {"notes": ["The remaining notes are on the crystal's structure and ground state.", "The crystal's relaxation moved far from the starting structure.", "The magnetic order is undecided, since the lowest states are too close to rank with confidence."]}, "run_times": {"this_property": ["Our DFT code, r²SCAN+U+rVV10 single point with Bader charges (36 atoms, 64 k-points, spin-polarised): 5.3 min on 16 vCPUs (Intel Xeon)."]}}